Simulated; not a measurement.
{"formula": "BaZnO2", "space_group": "P3_121", "property": "band gap", "method": {"name": "HSE06, without phonons or spin–orbit coupling, but for the values that name the coupling", "program": "dft", "known_error": "In our tests on 31 oxides and halides of Zn, Cd, Ga, In, Ge, Sn or Sb, HSE06's gap was nearly always narrower than the measured one, by 0.55 eV on average."}, "notes": ["HSE06's band edges were sought on its k-mesh, at points where the ground state's bands lie at or near their edges, and where its own levels pointed to a narrower gap. So a place that symmetry doesn't fix is usually taken from those bands, and is only rough.", "Coordinates of k are in the reciprocal axes of the conventional cell."], "structure": {"cell": {"a": 5.881, "c": 6.729}, "sites": [["Ba", "3a", 0.346, 0, "1/3"], ["Zn", "3b", 0.4162, 0, "5/6"], ["O", "6c", 0.1272, 0.7036, 0.9593]], "relaxed_in": "r²SCAN", "starting_structure": "a measured one from the Crystallography Open Database"}, "values": {"band_gap_eV": 3.94, "gap_type": "indirect, but nearly direct", "valence_top_at": "near k = (0.01, 0, 0.15)", "conduction_bottom_at": "Γ", "least_direct_gap_eV": 3.96, "least_direct_gap_at": "Γ", "band_gap_with_spin_orbit_eV": 3.93}, "ground_state": {"method": "r²SCAN", "program": "dft", "energy_above_hull_meV_per_atom": 0, "band_gap_eV": 2.85, "magnetic_order": "none"}, "notes_on_the_results": {"notes": ["At their nearest, the two edges' k-points lie 0.14 Å⁻¹ apart.", "The gap with spin–orbit coupling is HSE06's, less the 0.01 eV that the coupling takes from the gap in r²SCAN on this structure."]}, "run_times": {"this_property": ["HSE06 single point with band energies (12 atoms, 4×4×4 k-mesh, bands at 1 k-point): 1.7 min on 16 vCPUs (Intel Xeon).", "r²SCAN+SOC single point with band energies (12 atoms, 4×4×4 k-mesh, with a search for the band edges): 2.0 min on 16 vCPUs (AMD EPYC).", "Together these used 61 vCPU-minutes.", "Of these, the runs added for a study of the band edges with spin–orbit coupling used 33 vCPU-minutes."]}}